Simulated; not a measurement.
{"formula": "KRu(PO4)2", "space_group": "P-1", "property": "electric field gradients and quadrupole couplings", "method": {"name": "r²SCAN", "program": "dft", "known_error": "In our tests on 74 crystals, none a known magnet or with a U, 83 quadrupole couplings lay typically 10% from the measured ones, but small ones can be far off, and in four salts with nearly degenerate d orbitals Fe's Mössbauer splittings were mostly 1.6 to 3 times too large."}, "notes": ["The gradients are for atoms at rest. Vzz is the tensor's principal value of largest size. A coupling is the size of eQVzz/h, for the isotope's tabulated quadrupole moment Q (Stone, IAEA, INDC(NDS)-0833, 2021). A site's number counts its element's sites in the structure's order.", "The gradients are those of the magnetic state, whose order, uneven filling of the orbitals or slight distortion can give a site a gradient or an asymmetry that the structure's symmetry forbids. Where it makes a site's atoms differ, the largest is given. An NQR line leaves out the hyperfine field of that order, which would split it.", "The remaining notes are on the crystal's structure and ground state.", "r²SCAN can choose the wrong magnetic order, or give one to a crystal that really has none."], "caution": "The crystal's structure or ground state is in some doubt; see the notes after the results.", "structure": {"cell": {"a": 4.786, "b": 4.819, "c": 8.008, "alpha": 86.27, "beta": 86.13, "gamma": 65.24}, "sites": [["K", "1a", 0, 0, 0], ["Ru", "1b", 0, 0, 0.5], ["P", "2i", 0.37, 0.3687, 0.3013], ["O", "2i", 0.2317, 0.2383, 0.4517], ["O", "2i", 0.2603, 0.716, 0.3347], ["O", "2i", 0.2736, 0.7791, 0.6787], ["O", "2i", 0.2961, 0.3247, 0.1315]], "relaxed_in": "r²SCAN", "starting_structure": "a calculated one, made by putting other elements into a structure from the Materials Project or the Crystallography Open Database and relaxing it with the learned potential PET-OMat"}, "values": {"sites": {"K": {"Vzz_1e21_V_per_m2": -1.94, "asymmetry": 0.17, "Vzz_axis": "at 15° to its shortest bond (to O)", "isotope": "39K", "quadrupole_coupling_size_MHz": 2.82, "highest_NQR_line_MHz": 1.42}, "Ru": {"Vzz_1e21_V_per_m2": 2.65, "asymmetry": 0.56, "isotope": "101Ru", "quadrupole_coupling_size_MHz": 29.5, "highest_NQR_line_MHz": 8.39}, "P": {"Vzz_1e21_V_per_m2": -5.15, "asymmetry": 0.18}, "O1": {"Vzz_1e21_V_per_m2": 11.1, "asymmetry": 0.26, "isotope": "17O", "quadrupole_coupling_size_MHz": 6.88, "highest_NQR_line_MHz": 2.04}, "O2": {"Vzz_1e21_V_per_m2": 10.9, "asymmetry": 0.3, "isotope": "17O", "quadrupole_coupling_size_MHz": 6.75, "highest_NQR_line_MHz": 1.99}, "O3": {"Vzz_1e21_V_per_m2": 10.9, "asymmetry": 0.34, "isotope": "17O", "quadrupole_coupling_size_MHz": 6.77, "highest_NQR_line_MHz": 1.98}, "O4": {"Vzz_1e21_V_per_m2": 6.93, "asymmetry": 0.08, "isotope": "17O", "quadrupole_coupling_size_MHz": 4.29, "highest_NQR_line_MHz": 1.29}}}, "ground_state": {"method": "r²SCAN", "program": "dft", "energy_above_hull_meV_per_atom": 0, "magnetic_order": "antiferromagnetic"}, "notes_on_the_results": {"notes": ["The remaining notes are on the crystal's structure and ground state.", "The crystal's relaxation began in space group C2/m with 12 atoms in the primitive cell, and didn't keep that symmetry.", "Without a U, the gap in r²SCAN of a compound with moments on an open d shell can be several times too narrow.", "The ground state leaves out spin–orbit coupling, which is strong on Ru, and can change or remove the moments, and with them the order and any gap."]}, "run_times": {"this_property": ["r²SCAN single point with electric field gradients (24 atoms, 128 k-points, spin-polarised): 27 s on 16 vCPUs (AMD EPYC)."]}}